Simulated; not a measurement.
{"formula": "BaIrCu2", "space_group": "R3m", "property": "relaxed structure and formation energy", "method": {"name": "r²SCAN", "program": "dft", "known_error": "On alloys and other crystals with few anions or none in our tests, it missed measured formation enthalpies by 0.05 eV per atom and volumes by 1.5% on average. Its competing phases and elements may have used any of our builds. Put on one zero, their energies agreed within 0.13 meV per atom in nine of ten, but about one magnetic run in fifty ended in another state."}, "notes": ["A learned potential took the relaxation's first steps, and DFT finished it. No distortion of lower symmetry was looked for, except any that an order of spins or orbitals brings, so the crystal may be unstable against one.", "The values with spin–orbit coupling rest on a further run, with no atom moved. All the others leave it out.", "The hull is built from a list of measured and predicted phases of these elements, in the same method. Most of those were relaxed by a learned potential and then loosely by DFT, which in a few left the potential's cell as it was.", "In our tests the cohesive energies of 22 transition metals missed by 0.4 eV per atom on average, and a compound carries its elements' errors in proportion.", "The states at the Fermi level are averaged over about 0.1 eV.", "A label such as Cu1 counts that element's sites, in the structure's order.", "The formation energy is relative to bcc Ba, fcc Ir and fcc Cu.", "Our list of phases has no other structure of this formula, so none was compared."], "structure": {"cell": {"a": 4.317, "c": 16.316}, "sites": [["Ba", "3a", 0, 0, 0], ["Ir", "3a", 0, 0, 0.1823], ["Cu", "3a", 0, 0, 0.5062], ["Cu", "3a", 0, 0, 0.82]], "relaxed_in": "r²SCAN", "before_relaxation": {"source": "a calculated one from the Alexandria database", "space_group": "R3m", "cell": {"a": 4.357, "c": 16.555}, "sites": [["Ba", "3a", 0, 0, 0], ["Ir", "3a", 0, 0, 0.1854], ["Cu", "3a", 0, 0, 0.5072], ["Cu", "3a", 0, 0, 0.8193]]}}, "values": {"formation_energy_eV_per_atom": -0.089, "energy_above_hull_meV_per_atom": 71, "cohesive_energy_eV_per_atom": 4.33, "band_gap_eV": 0.0, "states_at_fermi_level_per_eV_per_atom": 0.42, "unenhanced_sommerfeld_coefficient_mJ_per_K2_per_mol_of_atoms": 0.99, "density_g_per_cm3": 8.64, "volume_Å3_per_atom": 21.95, "magnetic_order": "none", "formation_energy_with_spin_orbit_eV_per_atom": -0.083, "band_gap_with_spin_orbit_eV": 0.0, "states_at_fermi_level_with_spin_orbit_per_eV_per_atom": 0.45, "dimensions_of_bonding": 3, "is_polar": true, "nearest_neighbours_Å": {"Ir–Cu": 2.5, "Cu–Cu": 2.51, "Ba–Cu": 2.94}, "neighbours": {"Ba": "10 Cu (1 at 2.94 and 9 at 3.53 to 3.76 Å) and 4 Ir (1 at 2.97 and 3 at 3.51 Å)", "Ir": "6 Cu (3 at 2.50 and 3 at 2.54 Å) and 4 Ba (1 at 2.97 and 3 at 3.51 Å)", "Cu1": "3 Ir at 2.50 Å, 3 Cu at 2.51 Å and 6 Ba (3 at 3.62 and 3 at 3.76 Å)", "Cu2": "3 Cu at 2.51 Å, 3 Ir at 2.54 Å and 4 Ba (1 at 2.94 and 3 at 3.53 Å)"}, "lowest_mixture_of_other_formulas": [{"formula": "Cu", "share_of_atoms": 0.5}, {"formula": "Ba8Ir7", "space_group": "P-6m2", "share_of_atoms": 0.417, "formation_energy_eV_per_atom": -0.312, "structure_is_from": "our own calculations"}, {"formula": "BaIr2", "space_group": "P4_332", "share_of_atoms": 0.083, "formation_energy_eV_per_atom": -0.362, "structure_is_by_analogy": true}], "energy_above_that_mixture_meV_per_atom": 71}, "notes_on_the_results": {"notes": ["No lower state came from starting with parallel or opposed spins. The first, coarse run had moments, which died in the relaxation."]}, "run_times": {"relaxation_and_ground_state": ["The learned potential PET-MAD, first guess at the structure, which DFT may not use (4 atoms): 11 s on 4 vCPUs (Intel Xeon).", "r²SCAN single point, 7 runs: from 8 s (4 atoms, 108 k-points, spin-polarised) to 28 s (8 atoms, 256 k-points, spin-polarised, light settings) on 4 vCPUs (Intel Xeon), summing to 96 s.", "r²SCAN single point, 2 runs (8 atoms, spin-polarised, light settings): 8 s (216 k-points) and 14 s (256 k-points) on 16 vCPUs.", "r²SCAN relaxation, 2 runs (4 atoms, 500 k-points, spin-polarised, 5 steps): 31 to 39 s each on 4 vCPUs (Intel Xeon).", "r²SCAN relaxation (4 atoms, 2,560 k-points, 5 steps): 11 s on 16 vCPUs (AMD EPYC).", "r²SCAN single point with band energies (4 atoms, 675 k-points, bands at 264 k-points): 28 s on 4 vCPUs (Intel Xeon).", "r²SCAN single point with density of states (4 atoms, 2,000 k-points): 39 s on 4 vCPUs (Intel Xeon).", "r²SCAN+SOC single point with density of states (4 atoms, 2,000 k-points): 33 s on 16 vCPUs (Intel Xeon).", "Together these used 34 vCPU-minutes."]}}